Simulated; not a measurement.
{"formula": "Mg6In2Al", "space_group": "P-62m", "property": "orbital make-up of the electronic states", "method": {"name": "r²SCAN, with Löwdin's projections of the states", "program": "our DFT code", "known_error": "In our tests on 61 crystals, our DFT code and VASP agreed within 0.05 eV on a centre and 1 point on a share nine times in ten, but another choice of orbitals often changes a share by 10 to 60% of itself, and typically moves a centre by 0.1 eV, or by 0.3 for an early metal's d and 0.7 for a metal's p."}, "notes": ["Our DFT code projects the states on free atoms' orbitals, made orthogonal by Löwdin's method, and our own script averages over energy, so counts and shares are approximate.", "A shell's centre is the mean energy of the middle 80% of its filled states, over all its element's atoms, and its marks are the means around their 10% and 90% points. Its count includes its share of the bonds, so a formally empty shell has one too.", "Energies are from the Fermi level, and states are counted down to −17 eV. A shell may have gaps between its marks, so its centre is a mean and needn't be a level. Weight in a distant band can pull a mark far out, and the centre too.", "Densities of states are of both spins, and are converged to about 5%, except beside narrow peaks and in dips. Those at the Fermi level are averaged over about 0.1 eV, so beside a steep edge they take in its tail.", "These states are calculated without spin–orbit coupling, which would split In 5p."], "caution": "Some of these results are doubtful; see the notes after them.", "structure": {"cell": {"a": 8.25, "c": 3.336}, "sites": [["Mg", "3f", 0.2844, 0, 0], ["Mg", "3g", 0.6355, 0, 0.5], ["In", "2c", "1/3", "2/3", 0], ["Al", "1b", 0, 0, 0.5]], "relaxed_in": "r²SCAN", "starting_structure": "a calculated one from the Alexandria database"}, "values": {"filled_shells": {"In 5s": {"electrons_per_atom": 1.6, "centre_eV": -5.7, "lower_mark_eV": -8.0, "upper_mark_eV": -1.8}, "In 5p": {"electrons_per_atom": 3.4, "centre_eV": -2.61, "lower_mark_eV": -5.7, "upper_mark_eV": -0.6}, "Al 3p": {"electrons_per_atom": 3.5, "centre_eV": -2.59, "lower_mark_eV": -5.4, "upper_mark_eV": -0.6}}, "states_at_the_fermi_level_per_eV_per_atom": 0.31, "mean_states_per_eV_per_atom_in_ranges_from_the_fermi_level": {"−1.5 to 0 eV": 0.35, "−0.3 to 0 eV": 0.38, "0 to 0.3 eV": 0.3, "0 to 1.5 eV": 0.38}, "shares_at_the_fermi_level_percent": {"In 5p": 32, "Al 3p": 12, "In 5s": 6, "the rest": 49}, "states_at_the_fermi_level_per_eV_per_atom_of_its_element": {"In 5s": 0.088, "In 5p": 0.44, "Al 3p": 0.35}}, "ground_state": {"method": "r²SCAN", "program": "our DFT code", "energy_above_hull_meV_per_atom": 11, "magnetic_order": "none"}, "notes_on_the_results": {"notes": ["Within 1.5 eV of the Fermi level the density of states, per eV and atom and averaged over about 0.1 eV, is highest (0.50) at +1.40 eV. Within 1.5 eV of the Fermi level it is lowest (0.29) at −1.10 eV.", "The rest of the states lies in shells that aren't named, such as most elements' outer s, or in no orbital, as between the atoms. At the Fermi level it is so large that the named shells are a poor description. Most metals' empty p shells aren't projected on, so their neighbours' counts and shares take in part of that weight."]}, "run_times": {"this_property": ["Our DFT code, r²SCAN single point with density of states (9 atoms, 275 k-points, 1,620-point k-mesh for the density of states): 12 s on 16 vCPUs (AMD EPYC)."]}}